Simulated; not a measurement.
{"formula": "Na3ErCl6", "space_group": "P2_1/c", "property": "dielectric response", "method": {"name": "r²SCAN perturbation theory for the field, and r²SCAN+rVV10 finite displacements for the vibrations, at 0 K", "program": "our DFT code", "known_error": "In our tests against measurements, in r²SCAN, electronic permittivities of main-group and closed-shell compounds were typically 4% too high (65 crystals), but no tested crystal had 4f in the core without being an oxide."}, "notes": ["The indices and the reflectance, at normal incidence, hold well below the gap and above the vibrations, and the polarisability is by Clausius and Mossotti's relation. A single permittivity is a mean over directions, and the single index and the reflectance follow from the mean electronic permittivity. The principal indices are listed lowest first, and the birefringence is their spread.", "Tensors have x along a and y in the plane of a and b, and a Born tensor is that of the atom at its site's listed position, with a row for each direction of the field. An element's sites are numbered in the structure's order.", "The listed frequencies are harmonic, at Γ and transverse, with each degenerate set given once. Stability away from Γ wasn't calculated.", "The remaining notes are on the crystal's structure and ground state.", "Only estimates put some other structures of this formula higher, so one may still be lower. They rest partly on a stored DFT result in VASP's r²SCAN+rVV10, shifted by a fit to the scale of our DFT code's r²SCAN+rVV10, and partly on a structure that a learned potential relaxed, and DFT didn't.", "Er is calculated as trivalent, with its 4f electrons held in the core, so their moment and levels are left out. Its PAW file is pslibrary's, regenerated with an added f projector that was set by agreement with VASP.", "The gap in r²SCAN+rVV10 is usually too narrow, but the 4f levels that are left out, above all Pr's and Tb's, can really lie inside a wide gap, and make the real one narrower still."], "caution": "Some of these results are doubtful; see the notes after them.", "structure": {"cell": {"a": 6.677, "b": 7.204, "c": 11.895, "beta": 123}, "sites": [["Na", "2a", 0, 0, 0], ["Na", "4e", 0.2083, 0.0887, 0.7428], ["Er", "2d", 0.5, 0, 0.5], ["Cl", "4e", 0.114, 0.1796, 0.4317], ["Cl", "4e", 0.254, 0.6934, 0.4217], ["Cl", "4e", 0.4051, 0.0604, 0.2589]], "relaxed_in": "r²SCAN+rVV10", "starting_structure": "a measured one from the Crystallography Open Database"}, "values": {"static_permittivity": null, "electronic_permittivity": 2.69, "ionic_permittivity": null, "refractive_index": 1.64, "principal_refractive_indices": [1.638, 1.639, 1.647], "birefringence": 0.009, "reflectance_below_the_gap": 0.059, "electronic_polarisability_Å3_per_formula_unit": 20.7, "static_permittivity_tensor": null, "electronic_permittivity_tensor": [[2.69, 0, 0.01], [0, 2.69, 0], [0.01, 0, 2.71]], "born_charges_e": [{"site": "Na1", "mean": 1.16, "tensor": [[1.14, 0.08, -0.09], [-0.08, 1.2, 0.02], [0.1, 0.06, 1.16]]}, {"site": "Na2", "mean": 1.16, "tensor": [[1.15, 0, 0.05], [0.04, 1.18, 0.02], [-0.01, 0.09, 1.15]]}, {"site": "Er", "mean": 3.44, "tensor": [[3.46, 0.08, 0.1], [-0.01, 3.44, -0.06], [0.04, 0.04, 3.42]]}, {"site": "Cl1", "mean": -1.15, "tensor": [[-1.43, 0.37, -0.15], [0.39, -1.12, 0.12], [-0.15, 0.08, -0.89]]}, {"site": "Cl2", "mean": -1.17, "tensor": [[-1.04, -0.37, -0.16], [-0.37, -1.56, -0.28], [-0.16, -0.28, -0.92]]}, {"site": "Cl3", "mean": -1.14, "tensor": [[-0.98, 0.03, 0.26], [0.06, -0.82, 0.16], [0.26, 0.14, -1.63]]}], "infrared_active_frequencies_cm-1": [25, 33, 61, 66, 66, 75, 84, 91, 94, 95, 99, 106, 107, 110, 123, 127, 130, 153, 154, 156, 167, 185, 186, 198, 201, 212, 216, 233, 241, 244, 245, 261, 262], "permittivity_that_each_adds": null, "other_optical_frequencies_cm-1": [55, 60, 75, 86, 89, 96, 103, 110, 118, 127, 138, 143, 151, 158, 163, 165, 180, 190, 224, 234, 236, 247, 281, 281], "highest_polar_longitudinal_frequency_cm-1": 301}, "ground_state": {"method": "r²SCAN+rVV10", "program": "our DFT code", "energy_above_hull_meV_per_atom": 0, "magnetic_order_without_4f_moments": "none"}, "notes_on_the_results": {"notes": ["The static permittivity is too unsure to count as a result. It rests on a polar vibration so soft, at 25 cm⁻¹, that a small error in the forces would change it by more than a fifth. As calculated, the static permittivity would be 6.67 along b, and from 7.04 to 25.3 in the plane of a and c, with a mean of 13.0. The polar vibrations' mean frequency, weighted by what each adds and taken over inverse squares, is only roughly 33 cm⁻¹.", "The lowest optical vibration's kinetic energy is 58% Cl, 26% Er and 16% Na, and the highest one's 100% Cl.", "The structure's symmetry forbids piezoelectricity."]}, "run_times": {"this_property": ["Our DFT code, r²SCAN+rVV10 finite-difference Γ-point phonons with their ground state (20 atoms, 24 k-points): 92 min on 16 vCPUs (Intel Xeon).", "Our DFT code, r²SCAN DFPT permittivity and Born charges with their ground state (20 atoms, 24 k-points, 96-point k-mesh for the field's response in a reduced basis): 2.1 min on 16 vCPUs (AMD EPYC).", "Together these used 25 vCPU-hours."]}}